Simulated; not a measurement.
{"formula": "RbLi(NH2)2", "space_group": "Pnma", "property": "lattice thermal conductivity", "of": {"temperature_K": 600}, "method": {"name": "the phonons' Boltzmann equation with three-phonon, four-phonon and isotope scattering, and wave-like tunnelling between branches, on forces from r²SCAN+rVV10", "program": "The DFT code, phono3py 4.13 and FourPhonon 1.3, with our own scripts for the force constants", "known_error": "In our tests near 300 K, some in PBEsol, crystals that were too anharmonic for this method or had imaginary modes came out at 0.3 to 4 times the measured value."}, "notes": ["The crystal is taken as perfectly ordered, and any mixing of its elements on one kind of site, as in a solid solution, would usually lower the conductivity, and greatly if their masses differ widely.", "An element's sites are numbered in the order in which the structure lists them.", "Wavevectors q are in the reciprocal axes of the conventional cell.", "The remaining notes are on the crystal's structure and ground state.", "The gap in r²SCAN+rVV10 is typically 20 to 30% too narrow, by our tests."], "caution": "Some of these results are doubtful; see the notes after them.", "values": {"conductivity_W_per_m_K": null}, "structure": {"cell": {"a": 7.62, "b": 3.788, "c": 11.358}, "sites": [["Rb", "4c", 0.1282, 0.25, 0.2412], ["Li", "4c", 0.3837, 0.25, 0.5004], ["N", "4c", 0.1158, 0.25, 0.9092], ["N", "4c", 0.1564, 0.25, 0.6087], ["H", "4c", 0.1247, 0.25, 0.8193], ["H", "4c", 0.2442, 0.25, 0.9354], ["H", "8d", 0.092, 0.0418, 0.5707]], "relaxed_in": "r²SCAN+rVV10", "starting_structure": "a calculated one from the Materials Project"}, "ground_state": {"method": "r²SCAN+rVV10", "program": "dft", "energy_above_hull_meV_per_atom": 0, "magnetic_order": "none"}, "notes_on_the_results": {"notes": ["The conductivity isn't settled, since in displacements as large as thermal motion's at 600 K the cubic forces are 33.4% of the harmonic ones, and we trust force constants of the lattice at rest only up to 30%. The fitted force constants give no imaginary phonon.", "Its phonons' widths are on average 94.6% of their frequencies, counting none as over 100%, where we trust this perturbation theory only up to 8%. Without four-phonon scattering, whose calculated rates are unsure once they are so high, the mean width would be 11.9%. Much of the heat would pass by tunnelling between modes, which this method overestimates in a crystal of weakly bound layers, chains or molecules. The solution itself came to 2.07 W/(m K), as a mean over directions. That and the figures below may be far off, and count as no values. In our tests, crystals that were too anharmonic mostly came out at 0.4 to 0.9 times their measured conductivities, but CuI at 4 times. The force constants were fitted to the forces in 46 randomly displaced supercells, with Born charges found by perturbation theory with r²SCAN.", "By direction, the solution came to 1.99 W/(m K) along a, 2.32 along b and 1.92 along c. The lowest isn't settled, since much of it is tunnelling between modes, which this method overestimates across weakly bound layers or chains. The middle principal value, 1.99, may be too high, since 99% of it is tunnelling between modes, which this method overestimates across weakly bound chains or molecules.", "The heat capacity is 2.96 MJ/(m³ K). In displacements as large as classical thermal motion's, the cubic forces are 33% of the harmonic ones. The strongest bonds set that figure, which says little of a loosely held atom. Over all the modes, most of which carry little heat, the phonons' widths are on average 94.6% of their frequencies, and would be 11.9% without four-phonon scattering. Four-phonon collisions make 76% of the scattering of those that carry the heat.", "Half of the heat is carried by phonons below 34 cm⁻¹, and nine tenths below 138, in a spectrum that reaches 3445 and whose widest gap runs from 1610 to 3345. Half is carried by free paths of over 1.3 nm, in modes that hold 0.09% of the heat capacity. Half is carried by phonons that are faster than 2.5 km/s, and half by those that live longer than 0.52 ps. These medians follow whichever modes still carry the heat, so more scattering can raise them.", "By frequency, in steps of 25 cm⁻¹ from zero, the shares of the heat are 15, 63, 7, 4, 1, 2, 2, 1, 1 and 1%, with 4% above 250. By branch, counted from the lowest at each wavevector, the first 6 carry 21, 13, 43, 1, 3 and 1%, and the other 90 together 19%.", "These are the 8 modes with the largest shares of the heat on this mesh of 165 wavevectors, each with its number of equivalent wavevectors, its frequency, speed and lifetime, and their joint share: branch 3 at q = (0, 0, 1/3), ×2, 35 cm⁻¹, 3.2 km/s, 3.9 ps, 31.2%; branch 1 at q = (1/5, 0, 1/3), ×4, 21 cm⁻¹, 1.7 km/s, 2.9 ps, 10.7%; branch 2 at q = (0, 0, 1/3), ×2, 27 cm⁻¹, 2.5 km/s, 0.88 ps, 4.5%; branch 3 at q = (1/5, 0, 0), ×2, 32 cm⁻¹, 3.4 km/s, 0.52 ps, 3.8%; branch 3 at q = (1/5, 1/11, 0), ×4, 47 cm⁻¹, 3.6 km/s, 0.22 ps, 3.0%; branch 3 at q = (0, 1/11, 0), ×2, 36 cm⁻¹, 4.1 km/s, 0.31 ps, 3.0%; branch 2 at q = (0, 1/11, 1/3), ×4, 31 cm⁻¹, 2.1 km/s, 0.38 ps, 2.1%; branch 1 at q = (1/5, 1/11, 1/3), ×8, 29 cm⁻¹, 2.0 km/s, 0.24 ps, 2.1%. The modes nearest Γ also stand for the longer waves that the mesh misses, so their shares, and those of the lowest frequencies, depend on the mesh. The four-phonon rates are sampled at random, so the lifetime and share of a mode that is scattered mostly that way can be far off.", "It would be 30% higher without four-phonon scattering, the same with one isotope of each element, and the same by relaxation times, which treat every collision as resisting the flow. Tunnelling between modes gives 98% of it, or 2.0 W/(m K), which is left out of the shares of the heat above. In grains of 100 nm, whose walls scatter every phonon, it is 2.07 W/(m K), or 100% as much. That includes 2.0 W/(m K) of tunnelling, which was calculated again with the walls' scattering added to the modes' widths. Of the heat in those grains, tunnelling aside, half is carried below 34 cm⁻¹ and nine tenths below 146, and the lowest three branches carry 76%. Tunnelling isn't calculated again for the mean values without four-phonon scattering and with one isotope of each element, but is held at 2.0 W/(m K).", "By the fitted force constants, the lowest optical mode at Γ is 56 cm⁻¹, moving the atoms mostly along a, with 94% of its kinetic energy on Rb; and the lowest mode of the waves that double the cell, at q = (0, 0, 1/2), is 36 cm⁻¹, moving the atoms mostly along b, with 74% of its kinetic energy on Rb and 19% on N (10% on N2). Under 40 cm⁻¹ the fit can be off by tens of cm⁻¹, and can hide a weak instability. A mode can be low because its atoms are heavy, so these shares needn't show which atom is held most loosely.", "At 600 K its phonons are strongly damped. Heat then also shifts their frequencies, which is left out, and can change the value by a third or more. The widths and the four-phonon share may be too high, and the conductivity too low, since the crystal has stiff bonds, with phonons up to 3445 cm⁻¹, and where such bonds swing, as in a molecular ion, this method can overstate four-phonon scattering. Hydrogen's zero-point motion is large, and its effect on the force constants is left out. In our test, r²SCAN gave LiH 1.5 times its measured conductivity, and NaH 3 times a pressed pellet's.", "A separate calculation of its harmonic spectrum, by frozen waves, found no imaginary mode at its own wavevectors."]}, "run_times": {"this_property": ["Drawing of randomly displaced supercells: 3 s on 4 vCPUs (Intel Xeon).", "r²SCAN+rVV10 single point, 50 runs: from 8 s (96 atoms, 4 k-points) to 24 s (160 atoms, 8 k-points) on 16 vCPUs (AMD EPYC), summing to 11 min.", "r²SCAN DFPT permittivity and Born charges with their ground state (32 atoms, 24 k-points, further k-points of its own for the field's response): 18 s on 16 vCPUs (AMD EPYC).", "phono3py and FourPhonon, phonon Boltzmann transport with three-phonon scattering and randomly sampled four-phonon processes, after a fit of force constants to given forces (32 atoms, 165 three-phonon q-points): 7.7 min on 16 vCPUs (AMD EPYC).", "Together these used 5.0 vCPU-hours."]}}